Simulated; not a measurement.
{"formula": "Mn2ZnAs2", "space_group": "P-3m1", "property": "cell", "units": {"volume": "Å³ per atom", "a": "Å", "c": "Å"}, "notes": ["A calculated cell leaves out zero-point and thermal expansion, unless its method names them.", "The starting structure is a calculated one from the Materials Project, with 5 atoms in the primitive cell.", "This follows a structure of 1991, with all the Zn in octahedra. The real crystal may have Zn and Mn mixed.", "The ground states with a U are in PBE+U (U = 3.9 eV on Mn).", "Each ground state has the lowest of a few collinear magnetic orders, which needn't be the real crystal's.", "A method without structure_from relaxed the crystal itself. Its time sums all of its runs on this crystal, with any search of magnetic orders. A method with structure_from starts from that ground state, whose runs its time leaves out, and so does one with relaxed_again_from, which then relaxes the crystal by its own method. Runs on elements and free atoms, which many crystals share, are mostly left out too. Machines differ, so like runs' times can differ severalfold. K-points are counted before symmetry."], "calculated": {"the local density approximation": [{"method": "LDA", "program": "our DFT code", "caution": "Some of these results are doubtful; see the notes after them.", "values": {"volume": 14.93, "a": 3.525, "c": 6.937}, "magnetic_order": "antiferromagnetic", "vCPU_hours": 1.3, "longest_run": "Our DFT code, LDA relaxation (5 atoms, 576 k-points, spin-polarised, 12 steps): 69 s on 4 vCPUs (Intel Xeon)", "notes_on_the_results": {"notes": ["Its relaxation moved far from the starting structure, so its bonding may differ from the real crystal's."]}}], "GGAs": [{"method": "AM05", "program": "VASP 6.6.1", "values": {"volume": 16.66, "a": 3.835, "c": 6.542}, "magnetic_order": "antiferromagnetic"}, {"method": "BLYP", "program": "our DFT code", "values": {"volume": 22.89}, "magnetic_order": "antiferromagnetic", "vCPU_hours": 2.5, "longest_run": "Our DFT code, BLYP single point with band energies (5 atoms, 768 k-points, bands at 21 k-points, spin-polarised): 60 s on 4 vCPUs (Intel Xeon)"}, {"method": "PBE", "program": "VASP 6.6.1", "values": {"volume": 18.16, "a": 3.978, "c": 6.624}, "magnetic_order": "antiferromagnetic"}, {"method": "PBE", "program": "our DFT code", "values": {"volume": 18.1, "a": 3.971, "c": 6.628}, "magnetic_order": "antiferromagnetic", "vCPU_hours": 0.71, "longest_run": "Our DFT code, PBE relaxation (5 atoms, 450 k-points, spin-polarised, 7 steps): 32 s on 4 vCPUs (Intel Xeon)"}, {"method": "PBEsol", "program": "our DFT code", "values": {"volume": 16.71, "a": 3.836, "c": 6.555}, "magnetic_order": "antiferromagnetic", "vCPU_hours": 0.59, "longest_run": "Our DFT code, PBEsol relaxation (5 atoms, 576 k-points, spin-polarised, 8 steps): 29 s on 4 vCPUs (AMD EPYC)"}, {"method": "PBEsol", "program": "VASP 6.6.1", "values": {"volume": 16.7, "a": 3.792, "c": 6.704}, "magnetic_order": "antiferromagnetic"}, {"method": "revPBE", "program": "our DFT code", "values": {"volume": 18.74}, "magnetic_order": "antiferromagnetic", "vCPU_hours": 5.1, "longest_run": "Our DFT code, revPBE relaxation (20 atoms, 120 k-points, spin-polarised, 8 steps): 2.4 min on 16 vCPUs (AMD EPYC)", "notes_on_the_results": {"notes": ["Its relaxed structure has space group R-3m."]}}, {"method": "RPBE", "program": "our DFT code", "values": {"volume": 17.44}, "magnetic_order": "antiferromagnetic", "vCPU_hours": 2.8, "longest_run": "Our DFT code, RPBE relaxation (20 atoms, 120 k-points, spin-polarised, 8 steps): 72 s on 16 vCPUs (AMD EPYC)"}], "GGAs with dispersion forces": [{"method": "BEEF-vdW", "program": "VASP 6.6.1", "values": {"volume": 17.44}, "magnetic_order": "antiferromagnetic"}, {"method": "optB86b-vdW", "program": "VASP 6.6.1", "values": {"volume": 17.49, "a": 3.91, "c": 6.606}, "magnetic_order": "antiferromagnetic"}, {"method": "optB88-vdW", "program": "VASP 6.6.1", "values": {"volume": 18.0, "a": 3.945, "c": 6.679}, "magnetic_order": "antiferromagnetic"}, {"method": "PBE+D3", "program": "our DFT code", "values": {"volume": 14.8}, "magnetic_order": "antiferromagnetic", "vCPU_hours": 1.7, "longest_run": "Our DFT code, PBE+D3 single point (20 atoms, 384 k-points, spin-polarised): 53 s on 16 vCPUs (Intel Xeon)"}, {"method": "rev-vdW-DF2", "program": "VASP 6.6.1", "values": {"volume": 17.58, "a": 3.909, "c": 6.641}, "magnetic_order": "antiferromagnetic"}, {"method": "revPBE+D3", "program": "our DFT code", "caution": "Some of these results are doubtful; see the notes after them.", "values": {"volume": 17.23}, "magnetic_order": "antiferromagnetic", "vCPU_hours": 2.3, "longest_run": "Our DFT code, revPBE+D3 relaxation (20 atoms, 120 k-points, spin-polarised, 9 steps): 39 s on 16 vCPUs (AMD EPYC)", "notes_on_the_results": {"notes": ["D3's coefficients change steeply with this crystal's size, which may have given it a false cell, energy, modulus or magnetic order."]}}, {"method": "rVV10", "program": "VASP 6.6.1", "values": {"volume": 18.28, "a": 3.896, "c": 6.951}, "magnetic_order": "antiferromagnetic"}, {"method": "vdW-DF-cx", "program": "VASP 6.6.1", "values": {"volume": 17.13, "a": 3.879, "c": 6.574}, "magnetic_order": "antiferromagnetic"}, {"method": "vdW-DF2", "program": "VASP 6.6.1", "caution": "Some of these results are doubtful; see the notes after them.", "values": {"volume": 27.71, "a": 4.087, "c": 9.579}, "magnetic_order": "antiferromagnetic, undecided", "notes_on_the_results": {"notes": ["Its relaxation moved far from the starting structure, so its bonding may differ from the real crystal's."]}}, {"method": "vdW-DF3-opt2", "program": "VASP 6.6.1", "values": {"volume": 17.42, "a": 3.894, "c": 6.633}, "magnetic_order": "antiferromagnetic"}], "meta-GGAs": [{"method": "LAK", "program": "VASP 6.6.1", "values": {"volume": 23.4}, "magnetic_order": "antiferromagnetic"}, {"method": "MS2", "program": "VASP 6.6.1", "values": {"volume": 18.59}, "magnetic_order": "antiferromagnetic"}, {"method": "revTPSS", "program": "VASP 6.6.1", "values": {"volume": 14.83}, "magnetic_order": "antiferromagnetic, undecided", "notes_on_the_results": {"notes": ["Its relaxed structure has space group C2/m, to within 0.1 Å."]}}, {"method": "r²SCAN", "program": "our DFT code", "values": {"volume": 19.5}, "magnetic_order": "antiferromagnetic", "vCPU_hours": 4.5, "longest_run": "Our DFT code, r²SCAN single point with band energies (10 atoms, 225 k-points, bands at 196 k-points, spin-polarised): 93 s on 16 vCPUs (Intel Xeon)"}, {"method": "r²SCAN", "program": "VASP 6.6.1", "values": {"volume": 19.52}, "magnetic_order": "antiferromagnetic"}, {"method": "r²SCAN+D3", "program": "our DFT code", "caution": "Some of these results are doubtful; see the notes after them.", "values": {"volume": 19.37}, "magnetic_order": "antiferromagnetic", "vCPU_hours": 3.5, "longest_run": "Our DFT code, r²SCAN+D3 relaxation (20 atoms, 105 k-points, spin-polarised, 7 steps): 75 s on 16 vCPUs (AMD EPYC)", "notes_on_the_results": {"notes": ["D3's coefficients change steeply with this crystal's size, which may have given it a false cell, energy, modulus or magnetic order."]}}, {"method": "r²SCAN+D4", "program": "our DFT code", "values": {"volume": 19.48}, "magnetic_order": "antiferromagnetic", "vCPU_hours": 4.0, "longest_run": "Our DFT code, r²SCAN+D4 relaxation (20 atoms, 105 k-points, spin-polarised, 8 steps): 2.8 min on 16 vCPUs (Intel Xeon)"}, {"method": "r²SCAN+rVV10", "program": "our DFT code", "values": {"volume": 19.2}, "magnetic_order": "antiferromagnetic", "vCPU_hours": 5.6, "longest_run": "Our DFT code, r²SCAN+rVV10 relaxation (20 atoms, 105 k-points, spin-polarised, 6 steps): 93 s on 16 vCPUs (AMD EPYC)"}, {"method": "SCAN", "program": "VASP 6.6.1", "values": {"volume": 18.34}, "magnetic_order": "antiferromagnetic", "notes_on_the_results": {"notes": ["Its relaxed structure has space group R-3m, to within 0.1 Å."]}}], "functionals with a Hubbard U": [{"method": "PBE+U", "program": "our DFT code", "values": {"volume": 20.43, "a": 4.233, "c": 6.583}, "magnetic_order": "antiferromagnetic", "vCPU_hours": 0.59, "longest_run": "Our DFT code, PBE+U single point with band energies (5 atoms, 972 k-points, bands at 886 k-points, spin-polarised): 36 s on 16 vCPUs (Intel Xeon)"}], "hybrid functionals": [{"method": "B3LYP", "program": "our DFT code", "values": {"volume": 21.24}, "magnetic_order": "antiferromagnetic", "vCPU_hours": 47, "longest_run": "Our DFT code, B3LYP relaxation (20 atoms, 16 k-points, spin-polarised, 22 steps): 1.8 h on 16 vCPUs (AMD EPYC)"}, {"method": "HSE06", "program": "our DFT code", "values": {"volume": 20.4}, "magnetic_order": "antiferromagnetic", "vCPU_hours": 16, "longest_run": "Our DFT code, HSE06 relaxation (20 atoms, 16 k-points, spin-polarised, 7 steps): 23 min on 16 vCPUs (AMD EPYC)"}, {"method": "HSE06+D3", "program": "our DFT code", "caution": "Some of these results are doubtful; see the notes after them.", "values": {"volume": 19.1}, "magnetic_order": "antiferromagnetic", "vCPU_hours": 18, "longest_run": "Our DFT code, HSE06+D3 relaxation (20 atoms, 16 k-points, spin-polarised, 8 steps): 25 min on 16 vCPUs (AMD EPYC)", "notes_on_the_results": {"notes": ["D3's coefficients change steeply with this crystal's size, which may have given it a false cell, energy, modulus or magnetic order."]}}, {"method": "HSEsol", "program": "our DFT code", "values": {"volume": 19.62}, "magnetic_order": "antiferromagnetic", "vCPU_hours": 23, "longest_run": "Our DFT code, HSEsol relaxation (20 atoms, 16 k-points, spin-polarised, 7 steps): 38 min on 16 vCPUs (Intel Xeon)"}, {"method": "PBE0", "program": "our DFT code", "values": {"volume": 20.36}, "magnetic_order": "antiferromagnetic", "vCPU_hours": 25, "longest_run": "Our DFT code, PBE0 relaxation (20 atoms, 16 k-points, spin-polarised, 7 steps): 38 min on 16 vCPUs (AMD EPYC)"}, {"method": "r²SCAN0", "program": "our DFT code", "values": {"volume": 20.4}, "magnetic_order": "antiferromagnetic", "vCPU_hours": 34, "longest_run": "Our DFT code, r²SCAN0 relaxation (20 atoms, 16 k-points, spin-polarised, 8 steps): 73 min on 16 vCPUs (Intel Xeon)"}, {"method": "r²SCANh", "program": "our DFT code", "values": {"volume": 19.96}, "magnetic_order": "antiferromagnetic", "vCPU_hours": 21, "longest_run": "Our DFT code, r²SCANh relaxation (20 atoms, 16 k-points, spin-polarised, 7 steps): 34 min on 16 vCPUs (AMD EPYC)"}]}, "without_a_value": [{"methods": ["r²SCAN-L in VASP"], "why": "Our set-up doesn't run it."}, {"methods": ["OFR2 in VASP"], "why": "It gave no result. The electrons settled in another state when the bands were calculated."}], "notes_on_the_results": {"notes_on_several_methods": [{"methods": ["BLYP", "PBE+D3", "revPBE+D3", "LAK", "r²SCAN in ABINIT 10.8.3"], "note": "Its relaxed structure has space group C2/m."}, {"methods": ["RPBE", "BEEF-vdW", "r²SCAN+D3", "r²SCAN+D4"], "note": "Its relaxed structure has space group P2/c."}, {"methods": ["MS2", "r²SCAN in our DFT code", "r²SCAN in VASP 6.6.1", "r²SCAN+rVV10", "B3LYP", "HSE06", "HSE06+D3", "HSEsol", "PBE0", "r²SCAN0", "r²SCANh"], "note": "Its relaxed structure has space group C2."}]}}